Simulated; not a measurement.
{"formula": "Fe6IrGe", "space_group": "P4/mmm", "property": "Bader charges", "method": {"name": "r²SCAN, with Bader's analysis of the density", "program": "our DFT code", "known_error": "In our tests on over 100 crystals, our DFT code's and VASP's mean charges of an element differed by 0.01 e in the median, and by about 0.3 e at most, in perchlorates, where our DFT code's match a calculation with all the electrons."}, "notes": ["Sites are numbered by element in the order of the structure's list, and are given only where an element's atoms differ by 0.05 e or more.", "A Bader charge is not an oxidation state: in a salt it's usually smaller, and in an alloy it also counts how the atoms share the space.", "Our own script averages the atoms' charges, and gives any maximum of the density on a bond between two like atoms of a non-metal or metalloid to those atoms.", "Electrons between the atoms, as in an electride, count as an atom's unless the density has a maximum there.", "The values leave out spin–orbit coupling.", "The remaining notes are on the crystal's structure and ground state.", "r²SCAN puts the magnetic metals Cr, Fe and Co too low in energy beside many of their compounds, so one that has been made can seem unstable, most of all where that element is among its competing phases.", "The magnetic orders were compared without spin–orbit coupling, which is strong on Ir, and can change which is lowest.", "r²SCAN can give a metal moments that are too large, or that the real one lacks, and can choose the wrong order."], "values": {"mean_charges_e": {"Fe": 0.27, "Ir": -1.2, "Ge": -0.44}, "charges_of_unlike_sites_e": {"Fe1": 0.15, "Fe2": 0.24, "Fe3": 0.31}, "mean_basin_volumes_Å3": {"Fe": 11.1, "Ir": 18.6, "Ge": 15.4}}, "structure": {"cell": {"a": 4.152, "c": 5.831}, "sites": [["Fe", "1a", 0, 0, 0], ["Fe", "1d", 0.5, 0.5, 0.5], ["Fe", "4i", 0, 0.5, 0.2507], ["Ir", "1b", 0, 0, 0.5], ["Ge", "1c", 0.5, 0.5, 0]], "relaxed_in": "r²SCAN", "starting_structure": "a calculated one from the Open Quantum Materials Database"}, "ground_state": {"method": "r²SCAN", "program": "our DFT code", "energy_above_hull_meV_per_atom": 50, "magnetic_order": "ferromagnetic"}, "run_times": {"this_property": ["Our DFT code, r²SCAN single point with Bader charges (8 atoms, 864 k-points, spin-polarised): 87 s on 4 vCPUs (AMD EPYC)."]}}